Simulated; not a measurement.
{"material": "amorphous SiO₂/largely crystalline HfO₂ with an oxide layer of 50% In and 50% Nd", "family": "dipole layers between amorphous silica and largely crystalline hafnia", "design": {"dopant": "Nd", "codopant": "In", "share": 50}, "added_cations_1e14_per_cm2": {"In": 3.63, "Nd": 3.63}, "method": "Learned potentials made this structure. NEP89 quenched the two films, and PET-MAD relaxed them, and then, with every mass set to 25 u, melted the middle of the stack at 5000 K, held it at 3200 K for 4.5 ps, cooled it to 1400 K in 9 ps and then to 100 K, and relaxed it. r²SCAN in our DFT code at 500 eV (PAW, Γ point, dipole correction) then relaxed it for up to 12 steps, towards 0.12 eV/Å. Atoms tagged 0 stayed where the potentials put them, and those tagged 2 moved as one body. The undoped stacks' and crystalline oxides' values were calculated beforehand in our DFT code, with the same PAW files. A threshold shift is the vacuum step of a blank, which is the same stack with a layer of HfO₂, less this stack's. The learned potential is poor for open 4f shells, so it melted La in place of Nd, and only the DFT relaxation tells the two apart. There Nd is trivalent, with its 4f electrons held in the core, so their levels are left out of the gap.", "check_against_measurements": "This method missed its check: for six elements, differences between mean shifts were 0.32 V off, where 0.25 was allowed and predicting no change gives 0.44. That supports a large change's direction, and not its size. The other quantities are unchecked. No measured shift was compared for In. No measured shift was compared for Nd.", "limits": "There is no silicon channel, gate metal or fixed charge, and the layer was put at the interface by hand. The potentials have no explicit long-range electrostatics. PET-MAD's energies favour large dipoles more than r²SCAN's do, so it probably exaggerates differences between layers. The slab's free faces can set its gap. The melt's height is fixed by an assumed volume for each oxide, which the added thickness mostly repeats.", "note": "This is one small glass. Its step scatters from glass to glass by 0.6 to 1.2 V, depending on the layer, so only the mean of many is a prediction. A state's shares are as our DFT code divides it among the atoms, and another division would give other shares.", "caution": "Some of these results are doubtful; see the notes after them.", "zero_of_the_shifts": "The blank only adds HfO₂ to HfO₂, which should shift nothing, yet its vacuum step lies 0.26 ± 0.05 V from that of the stack with no layer, for an unknown cause. So the zero of these shifts is unsure by about that much, and those from the blank were mostly more negative than the measured ones.", "threshold_shift_of_all_cells_V": {"mean": -0.443, "standard_error": 0.072, "cells": 127, "mean_from_the_stack_with_no_layer": -0.181}, "r2SCAN": {"vacuum_step_hafnia_less_silica_eV": -1.82, "slab_gap_eV": 3.281, "highest_filled_state_shares": {"Si": 0.01, "O": 0.95, "Hf": 0.01, "Nd": 0.01, "In": 0.01}, "lowest_empty_state_shares": {"Si": 0.02, "O": 0.56, "Hf": 0.06, "Nd": 0.03, "In": 0.33}, "threshold_shift_V": 0.554, "largest_force_left_eV_per_angstrom": 0.118, "dopants": {"In": {"effective_coordination_number": 5.11, "oxygen_bond_angstrom": 2.18, "share_of_its_oxygens_on_Si": 0.32, "share_of_its_oxygens_on_Hf": 0.63}, "Nd": {"effective_coordination_number": 5.52, "oxygen_bond_angstrom": 2.396, "share_of_its_oxygens_on_Si": 0.5, "share_of_its_oxygens_on_Hf": 0.5}}, "Si_O_Si_bridges": 42, "oxygens_on_one_Si": 12, "O_O_bonds": 0}, "structure_from_the_learned_potentials": {"cell_angstrom": [10.5, 10.5, 29.0], "elements": "Si O Si O O O O O O Si O O Si O O O Si O O O Si O O O Si O O O O O Si O Si Si Si Si Si Si O O O O O Si Si O O O Si O O Si O Si Si O O Si O Si O O O O Si O O O O O Si O O O O Hf O O O O Hf O O Hf O Hf Hf O O O O O Hf O Hf O Hf O Hf Hf Hf O Hf O Hf O Hf O Hf O O Hf O O Hf O Hf O O O O O O Hf Hf Hf Hf O O O O Hf O O O O O O O O O Hf O O O Nd O O Nd O In O O O In In O Nd O Nd O O In O", "tags": "11010110011110111000000011111010111100011100100100101001100110111001000112222112122212121111211211121212221122211211221112111221122222221111221211111111111111111111", "positions_angstrom": [[7.818, 3.903, 13.5], [8.396, 2.398, 13.092], [9.562, 9.841, 6.438], [0.66, 5.688, 10.776], [8.583, 8.67, 5.83], [0.465, 3.352, 12.197], [3.658, 1.433, 11.388], [3.155, 3.699, 7.993], [9.185, 4.072, 5.733], [3.697, 5.735, 11.354], [1.768, 10.451, 10.05], [2.676, 9.807, 12.607], [7.879, 7.381, 9.47], [2.905, 9.26, 7.726], [3.79, 9.275, 10.279], [6.07, 3.61, 9.955], [2.461, 9.145, 9.299], [1.441, 1.63, 7.428], [7.373, 2.01, 5.912], [2.531, 6.176, 7.443], [7.741, 3.559, 6.364], [5.068, 5.57, 7.722], [2.299, 7.861, 5.502], [6.284, 1.317, 8.184], [2.426, 10.32, 14.146], [1.31, 3.228, 9.733], [9.447, 6.995, 9.289], [3.412, 6.989, 12.289], [8.575, 10.421, 12.162], [8.574, 0.166, 7.455], [7.789, 8.309, 14.7], [7.752, 3.458, 8.02], [3.027, 10.499, 11.152], [6.967, 2.489, 9.162], [6.54, 4.886, 10.868], [7.643, 1.283, 12.095], [7.122, 0.737, 6.928], [2.515, 6.272, 5.825], [0.587, 4.054, 7.448], [6.185, 8.632, 14.505], [8.421, 7.997, 13.248], [3.59, 5.88, 9.759], [2.121, 0.061, 5.524], [1.067, 1.28, 5.86], [8.771, 8.827, 11.886], [4.037, 5.784, 5.348], [10.129, 0.573, 5.525], [1.498, 7.857, 9.528], [3.575, 5.255, 8.277], [0.416, 9.106, 6.95], [7.642, 4.591, 12.011], [7.108, 8.424, 6.529], [9.034, 4.561, 14.371], [5.492, 5.781, 6.162], [1.964, 9.177, 6.399], [7.738, 8.448, 10.686], [7.96, 7.091, 15.774], [1.657, 3.068, 8.165], [7.347, 8.009, 8.088], [1.197, 4.157, 11.07], [7.016, 6.078, 9.908], [6.373, 9.893, 6.369], [10.227, 8.231, 11.437], [2.758, 4.424, 11.64], [0.235, 7.181, 10.277], [0.985, 2.749, 5.15], [1.237, 5.369, 5.277], [7.643, 1.746, 10.482], [6.233, 7.219, 5.896], [6.572, 4.59, 5.836], [0.334, 4.105, 5.848], [8.44, 9.689, 15.323], [9.116, 3.56, 18.989], [2.351, 8.105, 22.029], [0.588, 3.172, 23.844], [4.1, 6.991, 22.316], [5.846, 5.585, 21.83], [0.517, 1.493, 20.159], [4.191, 1.48, 20.22], [7.604, 0.365, 23.781], [5.889, 0.046, 19.517], [4.096, 3.176, 23.842], [0.594, 0.363, 23.787], [4.094, 1.74, 22.318], [7.576, 9.305, 19.792], [0.6, 6.988, 22.322], [0.407, 2.605, 18.222], [7.592, 3.174, 23.84], [9.324, 6.447, 18.132], [6.109, 9.429, 17.613], [1.43, 9.274, 17.102], [0.943, 4.304, 19.406], [9.342, 4.324, 23.417], [7.512, 1.383, 20.007], [9.517, 5.32, 19.778], [2.338, 0.328, 21.832], [9.346, 10.404, 19.706], [0.558, 1.549, 16.433], [7.595, 2.576, 18.057], [2.342, 4.323, 23.417], [2.313, 0.298, 19.739], [5.844, 2.856, 22.022], [9.344, 5.463, 16.179], [4.093, 5.615, 23.784], [0.59, 1.738, 22.315], [4.106, 8.424, 23.844], [5.721, 5.568, 19.714], [0.579, 6.769, 20.116], [5.845, 4.325, 23.411], [7.6, 8.424, 23.842], [5.85, 8.108, 22.021], [0.55, 7.766, 18.099], [6.152, 3.766, 18.965], [9.343, 5.584, 21.836], [2.411, 5.627, 19.778], [3.89, 4.311, 19.807], [9.353, 9.576, 23.413], [9.354, 8.106, 22.029], [4.099, 4.053, 16.923], [2.394, 6.604, 17.994], [5.849, 6.577, 17.933], [0.605, 8.421, 23.85], [7.675, 4.48, 16.919], [4.254, 2.813, 18.535], [10.333, 10.249, 16.291], [7.595, 1.74, 22.311], [5.853, 9.573, 23.412], [7.618, 6.318, 20.137], [0.739, 9.45, 19.648], [5.847, 0.331, 21.83], [7.591, 5.617, 23.789], [7.6, 6.991, 22.316], [4.097, 0.365, 23.786], [2.341, 2.852, 22.032], [9.348, 0.331, 21.826], [2.336, 5.58, 21.834], [9.356, 1.125, 18.131], [3.915, 9.657, 19.229], [4.124, 6.817, 20.216], [2.393, 4.13, 14.466], [0.594, 5.613, 23.794], [2.351, 9.574, 23.418], [7.734, 1.88, 16.212], [9.342, 2.858, 22.024], [5.196, 5.204, 11.748], [6.336, 0.52, 15.437], [0.848, 10.205, 14.526], [6.362, 3.98, 14.279], [0.583, 2.773, 14.364], [3.47, 9.348, 15.008], [5.808, 5.098, 16.154], [2.894, 1.365, 14.28], [5.69, 1.442, 17.953], [9.407, 9.029, 17.858], [7.564, 7.912, 18.09], [4.341, 7.814, 13.858], [0.516, 6.715, 16.206], [4.183, 2.847, 13.04], [4.237, 6.489, 15.51], [4.028, 8.329, 17.291], [6.228, 1.146, 12.886], [2.396, 1.872, 18.373], [2.34, 5.34, 16.085], [0.305, 4.099, 16.698]]}, "structure_after_r2SCAN": {"cell_angstrom": [10.5, 10.5, 29.0], "elements": "Si O Si O O O O O O Si O O Si O O O Si O O O Si O O O Si O O O O O Si O Si Si Si Si Si Si O O O O O Si Si O O O Si O O Si O Si Si O O Si O Si O O O O Si O O O O O Si O O O O Hf O O O O Hf O O Hf O Hf Hf O O O O O Hf O Hf O Hf O Hf Hf Hf O Hf O Hf O Hf O Hf O O Hf O O Hf O Hf O O O O O O Hf Hf Hf Hf O O O O Hf O O O O O O O O O Hf O O O Nd O O Nd O In O O O In In O Nd O Nd O O In O", "tags": "11010110011110111000000011111010111100011100100100101001100110111001000112222112122212121111211211121212221122211211221112111221122222221111221211111111111111111111", "positions_angstrom": [[7.839, 3.789, 13.283], [8.407, 2.295, 12.933], [9.562, 9.841, 6.438], [0.726, 5.647, 10.696], [8.583, 8.67, 5.83], [0.36, 3.332, 12.077], [3.79, 1.362, 11.289], [3.155, 3.699, 7.993], [9.185, 4.072, 5.733], [3.661, 5.655, 11.315], [1.864, 10.343, 10.124], [3.042, 9.667, 12.585], [7.901, 7.316, 9.414], [2.905, 9.26, 7.726], [3.91, 9.18, 10.191], [6.012, 3.569, 9.907], [2.518, 9.072, 9.29], [1.441, 1.63, 7.428], [7.373, 2.01, 5.912], [2.531, 6.176, 7.443], [7.741, 3.559, 6.364], [5.068, 5.57, 7.722], [2.299, 7.861, 5.502], [6.284, 1.317, 8.184], [2.566, 10.247, 14.068], [1.293, 3.145, 9.712], [9.468, 6.917, 9.226], [3.273, 6.878, 12.239], [8.623, 10.326, 12.074], [8.574, 0.166, 7.455], [7.83, 8.16, 14.476], [7.752, 3.458, 8.02], [3.215, 10.407, 11.096], [6.958, 2.474, 9.14], [6.51, 4.859, 10.772], [7.649, 1.157, 12.01], [7.122, 0.737, 6.928], [2.515, 6.272, 5.825], [0.587, 4.054, 7.448], [6.259, 8.508, 14.176], [8.574, 7.827, 13.095], [3.582, 5.882, 9.741], [2.121, 0.061, 5.524], [1.067, 1.28, 5.86], [8.854, 8.746, 11.778], [4.037, 5.784, 5.348], [10.129, 0.573, 5.525], [1.546, 7.792, 9.44], [3.575, 5.255, 8.277], [0.416, 9.106, 6.95], [7.669, 4.527, 11.831], [7.108, 8.424, 6.529], [9.06, 4.469, 14.11], [5.492, 5.781, 6.162], [1.964, 9.177, 6.399], [7.772, 8.364, 10.638], [7.938, 6.939, 15.554], [1.657, 3.068, 8.165], [7.347, 8.009, 8.088], [1.19, 4.106, 11.012], [6.994, 6.034, 9.805], [6.373, 9.893, 6.369], [10.313, 8.212, 11.308], [2.784, 4.292, 11.537], [0.281, 7.122, 10.18], [0.985, 2.749, 5.15], [1.237, 5.369, 5.277], [7.618, 1.685, 10.43], [6.233, 7.219, 5.896], [6.572, 4.59, 5.836], [0.334, 4.105, 5.848], [8.464, 9.533, 15.11], [9.158, 3.282, 18.64], [2.377, 7.807, 21.626], [0.614, 2.874, 23.441], [4.126, 6.694, 21.912], [5.872, 5.287, 21.426], [0.549, 1.239, 19.755], [4.215, 1.221, 19.809], [7.63, 0.067, 23.377], [5.89, -0.195, 19.137], [4.122, 2.878, 23.439], [0.621, 0.065, 23.383], [4.12, 1.443, 21.914], [7.575, 9.048, 19.433], [0.626, 6.691, 21.919], [0.443, 2.362, 17.849], [7.618, 2.877, 23.436], [9.387, 6.246, 17.825], [6.127, 9.191, 17.257], [1.528, 9.177, 16.986], [0.977, 4.068, 18.977], [9.369, 4.027, 23.014], [7.547, 1.12, 19.608], [9.558, 5.046, 19.396], [2.365, 0.03, 21.429], [9.332, 10.154, 19.326], [0.586, 1.353, 16.056], [7.617, 2.376, 17.669], [2.368, 4.026, 23.014], [2.31, 0.001, 19.31], [5.87, 2.558, 21.619], [9.394, 5.317, 15.892], [4.119, 5.318, 23.38], [0.616, 1.44, 21.912], [4.133, 8.126, 23.44], [5.74, 5.292, 19.327], [0.632, 6.491, 19.754], [5.871, 4.028, 23.008], [7.626, 8.126, 23.438], [5.877, 7.81, 21.617], [0.6, 7.582, 17.849], [6.15, 3.494, 18.586], [9.369, 5.286, 21.433], [2.456, 5.357, 19.392], [3.905, 4.029, 19.417], [9.379, 9.279, 23.01], [9.38, 7.808, 21.625], [4.139, 3.886, 16.558], [2.445, 6.415, 17.65], [5.827, 6.366, 17.588], [0.631, 8.123, 23.446], [7.721, 4.342, 16.636], [4.259, 2.56, 18.109], [10.378, 10.048, 16.013], [7.622, 1.442, 21.908], [5.879, 9.276, 23.009], [7.64, 6.046, 19.743], [0.707, 9.168, 19.42], [5.874, 0.034, 21.426], [7.617, 5.319, 23.386], [7.626, 6.694, 21.913], [4.123, 0.067, 23.382], [2.367, 2.554, 21.629], [9.375, 0.033, 21.422], [2.363, 5.282, 21.43], [9.412, 0.849, 17.723], [3.953, 9.376, 18.931], [4.153, 6.536, 19.828], [2.47, 4.032, 14.183], [0.62, 5.315, 23.391], [2.378, 9.276, 23.014], [7.741, 1.743, 15.846], [9.368, 2.561, 21.62], [5.192, 5.198, 11.695], [6.325, 0.254, 15.211], [1.008, 9.895, 14.331], [6.355, 3.87, 14.014], [0.639, 2.735, 14.181], [3.679, 9.393, 14.982], [5.85, 4.978, 15.838], [2.864, 1.331, 14.113], [5.693, 1.191, 17.533], [9.448, 8.788, 17.541], [7.579, 7.661, 17.752], [4.359, 7.861, 13.598], [0.55, 6.608, 15.897], [4.206, 2.81, 12.927], [4.274, 6.426, 15.193], [4.059, 8.117, 17.011], [6.251, 0.977, 12.828], [2.419, 1.604, 17.973], [2.421, 5.301, 15.73], [0.305, 3.909, 16.332]]}, "notes_on_the_results": {"known_limit": "Where our DFT code holds a lanthanide's 4f shell in the core, it uses pslibrary's PAW files with an added f projector. That projector was set by agreement with VASP, so a repeat in VASP isn't wholly independent. "}, "run_times": ["melt and quench of 2 cells with the learned potential PET-MAD, 64 runs (164 atoms): 2,757 to 4,960 s each on 4 vCPUs (AMD EPYC, Intel Xeon).", "r²SCAN relaxation in our DFT code, 127 runs (164 atoms): 118 to 1,465 s each on 16 vCPUs (AMD EPYC, Intel Xeon).", "HSE06 single point in our DFT code, 4 runs (164 atoms): 840 to 1,235 s each on 16 vCPUs (Intel Xeon)."]}